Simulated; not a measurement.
{"formula": "Ca2AgGa", "space_group": "Fm-3m", "property": "Bader charges", "method": {"name": "r²SCAN, with Bader's analysis of the density", "program": "our DFT code", "known_error": "In our tests on over 100 crystals, our DFT code's and VASP's mean charges of an element differed by 0.01 e in the median, and by about 0.3 e at most, in perchlorates, where our DFT code's match a calculation with all the electrons."}, "notes": ["A Bader charge is not an oxidation state: in a salt it's usually smaller, and in an alloy it also counts how the atoms share the space.", "Our own script averages the atoms' charges, and gives any maximum of the density on a bond between two like atoms of a non-metal or metalloid to those atoms.", "Electrons between the atoms, as in an electride, count as an atom's unless the density has a maximum there."], "values": {"mean_charges_e": {"Ca": 1.33, "Ag": -1.22, "Ga": -1.43}, "mean_basin_volumes_Å3": {"Ca": 14.9, "Ag": 33.5, "Ga": 35.4}}, "structure": {"cell": {"a": 7.335}, "sites": [["Ca", "8c", 0.25, 0.25, 0.25], ["Ag", "4a", 0, 0, 0], ["Ga", "4b", 0.5, 0.5, 0.5]], "relaxed_in": "r²SCAN", "starting_structure": "a calculated one from the Alexandria database"}, "ground_state": {"method": "r²SCAN", "program": "our DFT code", "energy_above_hull_meV_per_atom": 46, "magnetic_order": "none"}, "run_times": {"this_property": ["Our DFT code, r²SCAN single point with Bader charges (4 atoms, 13×13×13 k-mesh): 9 s on 4 vCPUs (Intel Xeon)."]}}